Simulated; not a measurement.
{"formula": "Mg2MnCo5B2", "space_group": "Pbam", "property": "magnetic ground state among collinear orders", "method": {"name": "r²SCAN", "program": "dft", "known_error": "On metals of V to Ni other than oxides and halides in our tests, it told rightly whether a magnet has a net moment or is an antiferromagnet in 82 of 96, made strong magnets' net moments 14% too large on average, and gave moments to 13 of 22 that have no magnetic order. Its competing phases and elements may have used any of our builds. Put on one zero, their energies agreed within 0.13 meV per atom in nine of ten, but about one magnetic run in fifty ended in another state."}, "notes": ["The moments are spins alone, and a site's is that within a sphere whose radius is about 0.4 of its atom's shortest bond.", "A label such as Co1 counts that element's sites, in the structure's order.", "r²SCAN puts the magnetic metals Cr, Fe and Co too low in energy beside many of their compounds, so one that has been made can seem unstable, most of all where that element is among its competing phases.", "Plain r²SCAN's moments in the antiferromagnetic metals that we tested were about right where the measured ones are large, but 1 to 2 μB too high where those are about 2 μB or less. Plain r²SCAN also gives moments, small or large, to many metals that have no magnetic order."], "caution": "Some of these results are doubtful; see the notes after them.", "structure": {"cell": {"a": 8.624, "b": 8.825, "c": 2.839}, "sites": [["Mg", "4g", 0.1904, 0.3351, 0], ["Mn", "2a", 0, 0, 0], ["Co", "2d", 0, 0.5, 0.5], ["Co", "4h", 0.0539, 0.7752, 0.5], ["Co", "4h", 0.2202, 0.0809, 0.5], ["B", "4g", 0.1186, 0.6249, 0]], "relaxed_in": "r²SCAN", "starting_structure": "a calculated one from the Alexandria database"}, "values": {"magnetic_order": "antiferromagnetic", "kind_of_order_is_decided_in_this_method": true, "net_moment_μB_per_formula_unit": 0.0, "site_moments_μB": {"Mn": [3.33, -3.33], "Co1": [0.69, -0.69], "Co2": [0.78, -0.78], "Co3": [0.94, -0.94]}, "list_of_orders": [{"order": "the ground state's order (spins opposed in all of the Co–Co pairs at 2.59 Å, none of the Mn–Mn pairs at 2.82 Å and all at 6.17 Å)", "energy_meV_per_magnetic_atom": -13.0}, {"order": "parallel spins on Mn and Co with the smaller Co opposed", "energy_meV_per_magnetic_atom": -1.3}, {"order": "parallel spins on Mn with Co opposed", "energy_meV_per_magnetic_atom": -0.2}, {"order": "parallel spins on Mn with Co opposed (0.6 μB on Co)", "energy_meV_per_magnetic_atom": 0}]}, "ground_state": {"method": "r²SCAN", "program": "dft", "energy_above_hull_meV_per_atom": 83}, "notes_on_the_results": {"notes": ["By their coarse meshes of k-points, the list's energies can be several meV off.", "The crystal's relaxation began in space group P4/mbm with 20 atoms in the primitive cell, and didn't keep that symmetry.", "Spins are parallel out to 2.48 Å, and opposed in all of the Co1–Co3 pairs at 2.52 Å and in all of the Co2–Co3 pairs at 2.59 Å.", "This is the lowest state found from 57 collinear starts. The list's distances and energies, per Mn or Co atom, are from rougher runs with fewer k-points, on the structure relaxed from parallel spins. With the two compared states relaxed and with the full k-points, this state lies 16.8 meV per Mn or Co atom below the state that is the list's zero. The list leaves out further states, from +17.3 up."]}}